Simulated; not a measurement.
{"formula": "Gd2Zn2SbAsO2", "space_group": "P4mm", "property": "orbital make-up of the electronic states", "method": {"name": "r²SCAN, with Löwdin's projections of the states", "program": "our DFT code", "known_error": "In our tests on 61 crystals, our DFT code and VASP agreed within 0.05 eV on a centre and 1 point on a share nine times in ten, but another choice of orbitals often changes a share by 10 to 60% of itself, and typically moves a centre by 0.1 eV, or by 0.3 for an early metal's d and 0.7 for a metal's p."}, "notes": ["Our DFT code projects the states on free atoms' orbitals, made orthogonal by Löwdin's method, and our own script averages over energy, so counts and shares are approximate.", "A shell's centre is the mean energy of the middle 80% of its filled states, over all its element's atoms, and its marks are the means around their 10% and 90% points. Its count includes its share of the bonds, so a formally empty shell has one too.", "What a shell has below the lowest energy that is counted, as in the 2s bands of N, O and F, is left out, so its count can be short.", "In our tests against measurement (in arXiv:1505.05245 and arXiv:2007.11150), r²SCAN put the d states of Zn and Cd 1.6 to 3.2 eV too high.", "r²SCAN puts Gd's filled 4f states about 3 eV too high, and its empty ones too low.", "Energies are from the valence-band top, and states are counted down to −12 eV, or −17 for Zn 3d, Sb 5s and As 4s. A shell may have gaps between its marks, so its centre is a mean and needn't be a level. Weight in a distant band can pull a mark far out, and the centre too.", "The shares of the highest filled and the lowest empty state are means over any states that are degenerate with them. Those within 0.3 eV can differ, since a flatter band nearby can outweigh that state.", "The d shell of Gd is wide enough to take in part of the neighbours' states, so its weight in the filled states can be too high.", "These states are calculated without spin–orbit coupling, which would split Gd 4f and Sb 5p.", "The remaining notes are on the crystal's structure and ground state.", "With spin–orbit coupling a gap in r²SCAN is usually too narrow, so it needn't be nearer the real one than the gap without.", "r²SCAN can choose the wrong magnetic order, or give one to a crystal that really has none."], "caution": "Some of these results are doubtful; see the notes after them.", "structure": {"cell": {"a": 4.032, "c": 9.197}, "sites": [["Gd", "1a", 0, 0, 0], ["Gd", "1b", 0.5, 0.5, 0.2382], ["Zn", "2c", 0.5, 0, 0.6411], ["Sb", "1a", 0, 0, 0.4474], ["As", "1b", 0.5, 0.5, 0.8118], ["O", "2c", 0.5, 0, 0.1196]], "relaxed_in": "r²SCAN", "starting_structure": "a calculated one from the Open Quantum Materials Database"}, "values": {"filled_shells": {"Gd 5d": {"electrons_per_atom": 1.4, "centre_eV": -4.79, "lower_mark_eV": -7.3, "upper_mark_eV": -2.1}, "Gd 4f": {"electrons_per_atom": 7.1, "centre_eV": -5.42, "lower_mark_eV": -5.7, "upper_mark_eV": -4.8}, "Zn 3d": {"electrons_per_atom": 10.0, "centre_eV": -7.86, "lower_mark_eV": -8.2, "upper_mark_eV": -7.6}, "Sb 5s": {"electrons_per_atom": 1.7, "centre_eV": -9.54, "lower_mark_eV": -10.7, "upper_mark_eV": -4.9}, "Sb 5p": {"electrons_per_atom": 4.4, "centre_eV": -2.73, "lower_mark_eV": -5.9, "upper_mark_eV": -0.6}, "As 4s": {"electrons_per_atom": 1.7, "centre_eV": -11.3, "lower_mark_eV": -12.3, "upper_mark_eV": -6.1}, "As 4p": {"electrons_per_atom": 4.4, "centre_eV": -3.12, "lower_mark_eV": -6.1, "upper_mark_eV": -1.3}, "O 2p": {"electrons_per_atom": 4.8, "centre_eV": -4.71, "lower_mark_eV": -5.9, "upper_mark_eV": -3.4}}, "shares_within_0.3_eV_of_the_valence_band_top_percent": {"Sb 5p": 62, "As 4p": 18, "Gd 5d": 9, "Zn 3d": 2, "O 2p": 2, "Gd 4f": 2, "the rest": 5}, "shares_within_0.3_eV_of_the_conduction_band_bottom_percent": {"Gd 5d": 28, "Gd 4f": 15, "As 4p": 3, "Sb 5p": 2, "O 2p": 2, "As 4s": 1, "Zn 3d": 1, "Sb 5s": 1, "the rest": 49}, "shares_of_the_highest_filled_state_percent": {"Sb 5p": 59, "As 4p": 22, "Gd 5d": 7, "O 2p": 4, "Zn 3d": 3, "Gd 4f": 2, "the rest": 3}, "shares_of_the_lowest_empty_state_percent": {"Gd 4f": 17, "Gd 5d": 13, "Zn 3d": 1, "the rest": 70}}, "ground_state": {"method": "r²SCAN", "program": "our DFT code", "energy_above_hull_meV_per_atom": 7, "magnetic_order": "ferrimagnetic", "kind_of_order_is_decided_in_this_method": false}, "notes_on_the_results": {"notes": ["The rest of the states lies in shells that aren't named, such as most elements' outer s, or in no orbital, as between the atoms. At the conduction-band bottom it is so large that the named shells are a poor description. Most metals' empty p shells aren't projected on, so their neighbours' counts and shares take in part of that weight.", "The remaining notes are on the crystal's structure and ground state.", "The magnetic order is undecided, since the lowest states are too close to rank with confidence. Its opposed Gd moments are equal, as in an antiferromagnet, and it counts as ferrimagnetic only because no symmetry relates their sites.", "Without spin–orbit coupling, a narrow gap in r²SCAN of a compound of Sb, Te, Hg or Tl can be too wide as well as too narrow."]}, "run_times": {"this_property": ["Our DFT code, r²SCAN single point with density of states (8 atoms, 196 k-points, 1,176-point k-mesh for the density of states, spin-polarised): 66 s on 16 vCPUs (Intel Xeon)."]}}